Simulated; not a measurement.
{"material": "amorphous Ti₀.₈Y₀.₂O₁.₉ on monolayer MoS₂", "family": "amorphous insulators on monolayer channels", "design": {"channel": "MoS2", "host": "Ti", "guest": "Y", "share": 0.2, "nitrogen": 0}, "what": "one cell of amorphous Ti₀.₈Y₀.₂O₁.₉", "formula": "Ti32Y8O76", "method": "Quenched from the melt with the learned potential PET-MAD, which also gave the vibrations, and relaxed with its cell in r²SCAN (our DFT code). The gap with vibrations is from one snapshot, so its difference from the gap at rest is noisy. A gap is at Γ. It passes over one filled level for every 20 anions, and up to as many empty ones that are spread over fewer than ten atoms. The number of empty levels that are passed over is 1 in r²SCAN, 1 in HSE06, and in dielectric-dependent PBE0 1 at rest and 2 in the snapshot. So those four gaps may not all end on the same level. With 1 empty level passed over in each, and the same filled ones, the gaps would be 3.38, 4.56, 4.99 and 4.63 eV. Our DFT code is version 0.2.0, and VASP is version 6.6.1, in our patched build r10. PET-MAD gives forces in two ways, as the gradient of its energy and by a quicker direct prediction, which needn't agree with it. This cell was quenched with the gradient, and the glasses in the method's own check against measurements with the direct forces. The optical permittivity is from r²SCAN in VASP.", "check_against_measurements": {"summary": "This method failed its check, against 20 barriers for holes by photoemission on MoS₂ and WS₂ of one or more layers. A change of insulator was 1.31 eV off (root mean square), where 0.5 was allowed and predicting no change gives 1.28. The values were 1.0 eV off, and the worst, one each of TiO₂ and ZnO, 2.5 eV. Three changes of channel on silica were 0.95 eV off, against 0.57. Six conduction edges by internal photoemission were from 0.4 eV too low to 1.4 eV too high. These figures are from before hydrogen was tethered to the anions in the melt. The channel's gap, which the barrier for electrons subtracts, is unchecked, as are the density, the permittivity and the bonds.", "properties": {}}, "caveats": ["By our own rule, a cell is partly crystallised if its cations' strongest Bragg peak is over half a perfect crystal's. Glassy ones have 0.15 to 0.4 of it, and some lie between.", "The hybrid's gaps of these glasses can miss those of real films by about 2 eV either way. Silica's is 9.9 eV against a measured 8.9 (Afanas'ev and Stesmans, 2000)."], "quench_ps": 14.7, "partly_crystallised": false, "density_g_cm3": 3.895, "optical_permittivity_zz": 4.655, "gap_ev": {"r2scan": 3.38, "hse06": 4.562, "dielectric_dependent_pbe0": 4.991, "dielectric_dependent_pbe0_with_vibrations": 4.824}, "cations": {"Ti": {"anions_around": 5.438, "median_bond_angstrom": 1.91}, "Y": {"anions_around": 7.625, "median_bond_angstrom": 2.368}}, "largest_force_left_ev_angstrom": 0.042, "structure_from_learned_potential": {"lattice_angstrom": [[11.457, 0.0, 0.0], [0.0, 11.457, 0.0], [0.0, 0.0, 11.457]], "sites_fractional": [["O", 0.323, 0.8233, 0.8977], ["O", 0.8955, 0.3295, 0.6869], ["O", 0.4425, 0.2821, 0.5729], ["O", 0.2296, 0.5586, 0.5204], ["Ti", 0.5999, 0.2498, 0.5712], ["O", 0.4865, 0.0013, 0.7656], ["O", 0.9836, 0.0235, 0.301], ["Ti", 0.9085, 0.6082, 0.3593], ["Y", 0.8858, 0.503, 0.8071], ["Ti", 0.0246, 0.8795, 0.3497], ["O", 0.9832, 0.9365, 0.5209], ["Ti", 0.9251, 0.7886, 0.8869], ["Ti", 0.2671, 0.055, 0.1444], ["O", 0.229, 0.0149, 0.8225], ["Ti", 0.1439, 0.0848, 0.6918], ["O", 0.3993, 0.2758, 0.8431], ["Ti", 0.6988, 0.5117, 0.5119], ["Y", 0.3857, 0.1794, 0.3912], ["Ti", 0.143, 0.6172, 0.6504], ["Ti", 0.002, 0.5916, 0.1144], ["O", 0.0615, 0.4963, 0.7169], ["O", 0.0518, 0.3554, 0.4816], ["O", 0.8014, 0.1083, 0.8204], ["O", 0.2747, 0.4117, 0.6779], ["Ti", 0.4016, 0.6588, 0.8286], ["Ti", 0.9165, 0.2242, 0.8421], ["O", 0.3551, 0.793, 0.5366], ["O", 0.3889, 0.0126, 0.4848], ["O", 0.5191, 0.7663, 0.8118], ["O", 0.7985, 0.3394, 0.8852], ["O", 0.1706, 0.6426, 0.0908], ["Ti", 0.8939, 0.3343, 0.5313], ["O", 0.6528, 0.123, 0.6534], ["O", 0.0454, 0.7967, 0.2022], ["O", 0.1058, 0.9943, 0.0979], ["O", 0.4596, 0.529, 0.7612], ["Y", 0.555, 0.9709, 0.5642], ["Ti", 0.7421, 0.8076, 0.4367], ["O", 0.2666, 0.6899, 0.7375], ["O", 0.0594, 0.7285, 0.7544], ["O", 0.6951, 0.9213, 0.7183], ["O", 0.1665, 0.905, 0.6539], ["O", 0.9276, 0.8958, 0.7562], ["O", 0.6491, 0.4954, 0.2131], ["O", 0.2937, 0.5294, 0.3161], ["Ti", 0.6508, 0.663, 0.232], ["O", 0.5125, 0.6828, 0.2864], ["O", 0.0226, 0.2214, 0.194], ["O", 0.8679, 0.6147, 0.2064], ["O", 0.4008, 0.046, 0.9839], ["O", 0.4095, 0.451, 0.1144], ["O", 0.6038, 0.9951, 0.1777], ["Y", 0.8444, 0.0371, 0.6238], ["Ti", 0.9771, 0.8105, 0.6212], ["O", 0.9627, 0.6309, 0.9709], ["O", 0.9805, 0.4354, 0.0934], ["Y", 0.4114, 0.6375, 0.4407], ["O", 0.5784, 0.1494, 0.4372], ["O", 0.055, 0.5456, 0.3191], ["O", 0.6492, 0.7369, 0.083], ["O", 0.4124, 0.1362, 0.1841], ["Ti", 0.4599, 0.9127, 0.8891], ["Ti", 0.2996, 0.1517, 0.8928], ["O", 0.1837, 0.1075, 0.5413], ["Ti", 0.7137, 0.8759, 0.102], ["O", 0.7302, 0.6359, 0.394], ["O", 0.5448, 0.5293, 0.5149], ["O", 0.6052, 0.7873, 0.5218], ["O", 0.0303, 0.3468, 0.8875], ["O", 0.6254, 0.2263, 0.1655], ["O", 0.2311, 0.4706, 0.9021], ["O", 0.7453, 0.5458, 0.6579], ["O", 0.0934, 0.8319, 0.9403], ["O", 0.5957, 0.3366, 0.7266], ["Ti", 0.1561, 0.8258, 0.0952], ["Ti", 0.6388, 0.3117, 0.8827], ["Ti", 0.1648, 0.3858, 0.7875], ["Ti", 0.9712, 0.0774, 0.1293], ["O", 0.1986, 0.3922, 0.1251], ["O", 0.7136, 0.3452, 0.508], ["Ti", 0.5615, 0.3851, 0.1576], ["Y", 0.0785, 0.1781, 0.388], ["O", 0.2275, 0.0939, 0.289], ["Ti", 0.1577, 0.4656, 0.4136], ["O", 0.2197, 0.1857, 0.022], ["Ti", 0.2807, 0.5316, 0.0384], ["O", 0.6114, 0.9432, 0.955], ["O", 0.1761, 0.8677, 0.3914], ["O", 0.0427, 0.6783, 0.5452], ["Ti", 0.0684, 0.3109, 0.0619], ["Y", 0.6769, 0.7245, 0.7048], ["O", 0.7319, 0.9714, 0.4583], ["Ti", 0.4261, 0.3733, 0.7176], ["O", 0.5913, 0.4024, 0.9946], ["O", 0.9681, 0.1695, 0.9875], ["O", 0.1939, 0.2203, 0.7745], ["O", 0.4626, 0.3391, 0.294], ["O", 0.8689, 0.4835, 0.4576], ["O", 0.6035, 0.1646, 0.9327], ["O", 0.8187, 0.6871, 0.8226], ["Ti", 0.5395, 0.1061, 0.0888], ["O", 0.8851, 0.1849, 0.4714], ["O", 0.9951, 0.1274, 0.7182], ["O", 0.2317, 0.3174, 0.3608], ["Ti", 0.6589, 0.0382, 0.8199], ["Ti", 0.3222, 0.3961, 0.2426], ["Ti", 0.2647, 0.9137, 0.5134], ["O", 0.3895, 0.6272, 0.9816], ["O", 0.9095, 0.7696, 0.3831], ["O", 0.8231, 0.7781, 0.5833], ["Y", 0.7207, 0.0959, 0.3055], ["O", 0.2901, 0.8942, 0.1445], ["O", 0.7225, 0.8249, 0.266], ["O", 0.8205, 0.0366, 0.1474], ["O", 0.8438, 0.8585, 0.0013], ["Ti", 0.1897, 0.8363, 0.8077]]}, "structure_after_r2scan": {"lattice_angstrom": [[11.624, -0.487, -0.167], [-0.487, 11.48, 0.033], [-0.167, 0.033, 11.072]], "sites_fractional": [["O", 0.31, 0.8204, 0.9157], ["O", 0.888, 0.3415, 0.6842], ["O", 0.4463, 0.277, 0.5734], ["O", 0.2208, 0.5663, 0.5192], ["Ti", 0.5999, 0.2449, 0.5734], ["O", 0.4837, 0.9912, 0.7614], ["O", 0.9664, 0.0223, 0.3081], ["Ti", 0.9233, 0.6273, 0.3779], ["Y", 0.8946, 0.5164, 0.8053], ["Ti", 0.0368, 0.8862, 0.29], ["O", 0.0056, 0.9863, 0.5609], ["Ti", 0.9246, 0.7952, 0.8985], ["Ti", 0.2567, 0.0499, 0.1615], ["O", 0.2214, 0.0068, 0.8079], ["Ti", 0.1208, 0.0761, 0.6815], ["O", 0.3976, 0.266, 0.8445], ["Ti", 0.7041, 0.513, 0.5063], ["Y", 0.3727, 0.1796, 0.4061], ["Ti", 0.1306, 0.6247, 0.6397], ["Ti", 0.9959, 0.5957, 0.1272], ["O", 0.0709, 0.4931, 0.7081], ["O", 0.0446, 0.3595, 0.476], ["O", 0.8002, 0.1107, 0.8262], ["O", 0.2767, 0.3842, 0.6638], ["Ti", 0.3936, 0.6418, 0.8172], ["Ti", 0.9187, 0.2351, 0.8359], ["O", 0.374, 0.7899, 0.5172], ["O", 0.3753, 0.0142, 0.5042], ["O", 0.5015, 0.7633, 0.7945], ["O", 0.8062, 0.3484, 0.8898], ["O", 0.1893, 0.6287, 0.0777], ["Ti", 0.8888, 0.3392, 0.5234], ["O", 0.6486, 0.1198, 0.6592], ["O", 0.0572, 0.7591, 0.1774], ["O", 0.0821, 0.9776, 0.1328], ["O", 0.463, 0.5272, 0.7467], ["Y", 0.5467, 0.959, 0.5599], ["Ti", 0.7469, 0.8189, 0.4335], ["O", 0.2579, 0.6924, 0.7356], ["O", 0.0483, 0.7254, 0.748], ["O", 0.6901, 0.9179, 0.7232], ["O", 0.1705, 0.8815, 0.6361], ["O", 0.9497, 0.9045, 0.7663], ["O", 0.6548, 0.4897, 0.2295], ["O", 0.299, 0.53, 0.3105], ["Ti", 0.6684, 0.6597, 0.2245], ["O", 0.5311, 0.6758, 0.275], ["O", 0.0194, 0.2205, 0.2023], ["O", 0.8694, 0.6199, 0.2141], ["O", 0.4048, 0.0389, 0.9792], ["O", 0.4134, 0.4429, 0.1105], ["O", 0.5986, 0.9918, 0.1827], ["Y", 0.8379, 0.0319, 0.6325], ["Ti", 0.988, 0.8295, 0.6174], ["O", 0.9614, 0.6324, 0.9728], ["O", 0.9747, 0.4341, 0.1082], ["Y", 0.4325, 0.636, 0.4317], ["O", 0.5684, 0.1431, 0.4409], ["O", 0.0567, 0.5564, 0.3179], ["O", 0.6638, 0.7326, 0.0747], ["O", 0.4073, 0.1159, 0.2027], ["Ti", 0.4557, 0.9047, 0.8909], ["Ti", 0.2929, 0.1414, 0.8936], ["O", 0.19, 0.1399, 0.5583], ["Ti", 0.7143, 0.8851, 0.0994], ["O", 0.7479, 0.6476, 0.4013], ["O", 0.5537, 0.5258, 0.5096], ["O", 0.6085, 0.7807, 0.5148], ["O", 0.0357, 0.3597, 0.8896], ["O", 0.616, 0.2279, 0.1775], ["O", 0.2585, 0.4797, 0.8774], ["O", 0.7531, 0.555, 0.6555], ["O", 0.0956, 0.8328, 0.9417], ["O", 0.5967, 0.3361, 0.733], ["Ti", 0.1821, 0.7914, 0.0782], ["Ti", 0.6496, 0.3105, 0.8911], ["Ti", 0.1705, 0.3785, 0.7769], ["Ti", 0.9623, 0.078, 0.1315], ["O", 0.2008, 0.3872, 0.1109], ["O", 0.7104, 0.3448, 0.5017], ["Ti", 0.5598, 0.3812, 0.1646], ["Y", 0.0662, 0.1737, 0.4007], ["O", 0.214, 0.0936, 0.3065], ["Ti", 0.1558, 0.4685, 0.4046], ["O", 0.2267, 0.1585, 0.0362], ["Ti", 0.2967, 0.5253, 0.0307], ["O", 0.6069, 0.9334, 0.9561], ["O", 0.164, 0.8669, 0.3818], ["O", 0.0201, 0.6804, 0.5327], ["Ti", 0.0547, 0.3191, 0.0661], ["Y", 0.67, 0.722, 0.7062], ["O", 0.7246, 0.9777, 0.4588], ["Ti", 0.4294, 0.3643, 0.7169], ["O", 0.5973, 0.4004, 0.9995], ["O", 0.971, 0.1733, 0.9871], ["O", 0.1801, 0.2134, 0.7967], ["O", 0.4531, 0.3363, 0.2998], ["O", 0.8706, 0.4891, 0.4538], ["O", 0.6086, 0.1594, 0.9398], ["O", 0.8139, 0.697, 0.8284], ["Ti", 0.5298, 0.0984, 0.0985], ["O", 0.8676, 0.1896, 0.4597], ["O", 0.9857, 0.1534, 0.7111], ["O", 0.2216, 0.3194, 0.3594], ["Ti", 0.6549, 0.0402, 0.8216], ["Ti", 0.3194, 0.3921, 0.2437], ["Ti", 0.2696, 0.8917, 0.5044], ["O", 0.4072, 0.6313, 0.9802], ["O", 0.9243, 0.7979, 0.3748], ["O", 0.8298, 0.8109, 0.585], ["Y", 0.722, 0.1145, 0.3142], ["O", 0.2849, 0.8907, 0.1544], ["O", 0.7307, 0.8295, 0.2617], ["O", 0.8076, 0.048, 0.1467], ["O", 0.8515, 0.8734, 0.0109], ["Ti", 0.1881, 0.8333, 0.8067]]}, "run_times": ["r²SCAN and HSE06 on the channel in our DFT code, 2 runs (3 to 12 atoms): 8 to 30 s each on 16 vCPUs (AMD EPYC, Intel Xeon).", "melt and quench of the film with PET-MAD, 16 runs (128 atoms): 1,854 to 2,181 s each on 4 vCPUs (AMD EPYC).", "relaxation of the sheet on the film with PET-MAD and D3, 16 runs (164 atoms): 467 to 1,077 s each on 4 vCPUs (AMD EPYC).", "r²SCAN+rVV10 relaxation of the stack in our DFT code, 16 runs (164 atoms): 61 to 167 s each on 16 vCPUs (AMD EPYC, Intel Xeon).", "melt, quench and vibrations of the glass with PET-MAD, on its energy's gradient, 6 runs (116 atoms): 3,520 to 4,761 s each on 4 vCPUs (AMD EPYC).", "r²SCAN relaxation of the glass in our DFT code, 6 runs (116 atoms): 169 to 1,050 s each on 16 vCPUs (AMD EPYC, Intel Xeon).", "levels of the glass in our DFT code, once with HSE06 and twice with dielectric-dependent PBE0, 6 runs (116 atoms): 367 to 795 s each on 16 vCPUs (AMD EPYC, Intel Xeon)."]}